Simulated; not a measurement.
{"formula": "Zr2TiIr3", "space_group": "Imma", "property": "Mössbauer parameters", "of": {"nucleus": "193Ir"}, "method": {"name": "r²SCAN", "program": "dft", "known_error": "These runs use the DFT code's usual PAW data, as the ground state did."}, "notes": ["The hyperfine field rests on the calculated magnetic order, leaves out its orbital and dipolar parts, which can be as large, and isn't given as a value. It has hardly been tested at this nucleus, and may be several times off.", "Spin–orbit coupling is left out, which can move the gradients at and beside Ir. In our tests it moved some heavy elements' by next to nothing, and Bi's in Bi₂Se₃ by over half.", "The gradients are those of the magnetic state, whose order, uneven filling of the orbitals or slight distortion can give a site a gradient or an asymmetry that the structure's symmetry forbids."], "caution": "The crystal's structure or ground state is in some doubt; see the notes after the results.", "structure": {"cell": {"a": 4.344, "b": 7.167, "c": 12.818}, "sites": [["Zr", "4e", 0, 0.25, 0.1783], ["Zr", "4e", 0, 0.25, 0.4845], ["Ti", "4e", 0, 0.25, 0.8376], ["Ir", "4a", 0, 0, 0], ["Ir", "8h", 0, 0.0389, 0.6683]], "relaxed_in": "r²SCAN", "starting_structure": "a calculated one from the Alexandria database"}, "values": {"sites": {"Ir1": {"isomer_shift_mm_per_s": 1.35, "quadrupole_splitting_mm_per_s": 1.85, "Vzz_1e21_V_per_m2": 11.7, "asymmetry": 0.38, "contact_hyperfine_field_T": null}, "Ir2": {"isomer_shift_mm_per_s": 1.13, "quadrupole_splitting_mm_per_s": -3.1, "Vzz_1e21_V_per_m2": -20.1, "asymmetry": 0.04, "Vzz_axis": "at 55° to its shortest bond (to Ti)", "contact_hyperfine_field_T": null}}, "mean_isomer_shift_mm_per_s": 1.2}, "ground_state": {"method": "r²SCAN", "program": "dft", "energy_above_hull_meV_per_atom": 75, "magnetic_order": "antiferromagnetic"}, "notes_on_the_results": {"notes": ["The parameters are for atoms at rest. Velocities are for the γ ray of 73 keV. The splitting has the sign of eQVzz, for the ground level's tabulated quadrupole moment Q of +751 mb (Stone, IAEA, INDC(NDS)-0833, 2021). A site's number counts its element's sites in the structure's order.", "At Ir1 the calculation gives a contact hyperfine field of size 0.0 to 5.1 T.", "At Ir2 the calculation gives a contact hyperfine field of size 5.1 to 5.8 T.", "By Löwdin's projections in the DFT code, Ir1's d orbitals hold 8.02 electrons, and dxy + dx²−y² − (dxz + dyz)/2 − dz² is −0.07, with z along the axis of Vzz; Ir2's d orbitals hold 7.97 electrons, and dxy + dx²−y² − (dxz + dyz)/2 − dz² is −0.07, with z along the axis of Vzz. These counts move charge from anions to cations, so they compare only between sites with like neighbours, and to about 0.03 electron. A positive imbalance makes Vzz more positive, but uneven p orbitals, which aren't counted, often outweigh it.", "The isomer shift is against Ir metal, from the density at the nucleus by a straight line that is fitted to the measured shifts of 7 sites. So few sites make the known error itself unsure, and five of them are complex ions, which we calculated in salts of our own choice.", "The remaining notes are on the crystal's structure and ground state.", "The crystal lies 75 meV per atom above another structure of this formula, one built by analogy with a form of HfZr₂Ir₃, in space group Immm.", "DFT often gives a metal weak moments that the real one lacks, so this one's may not be real."]}, "run_times": {"this_property": ["r²SCAN single point with electric field gradients (24 atoms, 525 k-points, spin-polarised): 12 min on 16 vCPUs (Intel Xeon).", "r²SCAN single point with electric field gradients on a coarser k-mesh as a check (24 atoms, 225 k-points, spin-polarised): 5.8 min on 16 vCPUs (Intel Xeon).", "r²SCAN single point (24 atoms, 240 k-points, spin-polarised): 8.0 min on 16 vCPUs (Intel Xeon).", "Together these used 6.8 vCPU-hours."]}}